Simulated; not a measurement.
{"formula": "Y2AgBiO6", "space_group": "R3", "property": "infrared spectrum", "method": {"name": "r²SCAN, from the harmonic vibrations at Γ and the Born charges", "program": "dft", "known_error": "In our tests of r²SCAN on 200 measured infrared and Raman lines of 41 crystals, half of the frequencies were within 1.6% and nine in ten within 7%, soft ones worst, but no intensity was compared with a measurement."}, "notes": ["By symmetry, the optical modes are 9A + 9E, seen in both Raman and infrared spectra.", "Only a few kinds of bond are examined in naming a mode's motion, so it may also stretch others.", "The lines are at their harmonic, transverse frequencies. Stability away from Γ wasn't calculated. Intensities are areas, averaged over directions and for a mole of the formula as it's written. A relative one has the largest as 100. Brackets give the direction of the field that is absorbed. Only the main shares of the kinetic energy are given.", "r²SCAN can greatly overstate the polar distortion of a salt of Pb or Bi, and the frequencies and the static permittivity may then be well off.", "The values leave out spin–orbit coupling.", "The remaining notes are on the crystal's structure and ground state.", "r²SCAN puts Cu's and Ag's filled d levels too high, so such a compound's gap is typically 0.8 to 1.5 eV too narrow, and can close."], "caution": "Some of these results are doubtful; see the notes after them.", "values": {"infrared_active_lines": 18, "strongest_line_cm-1": 307, "its_intensity_km_per_mol": 1590, "total_intensity_km_per_mol": 7341, "highest_polar_longitudinal_frequency_cm-1": 595, "lines": [{"frequency_cm-1": 38, "symmetry": "A (∥ c)", "relative_intensity": 1, "raman_active": true, "kinetic_energy": "Ag 80%"}, {"frequency_cm-1": 99, "symmetry": "E (⊥ c)", "relative_intensity": 0, "raman_active": true, "kinetic_energy": "Ag 78%"}, {"frequency_cm-1": 121, "symmetry": "A (∥ c)", "relative_intensity": 0, "raman_active": true, "kinetic_energy": "Y 71%, Bi 24%"}, {"frequency_cm-1": 157, "symmetry": "E (⊥ c)", "relative_intensity": 3, "raman_active": true, "kinetic_energy": "Y 64%, Bi 27%"}, {"frequency_cm-1": 197, "symmetry": "E (⊥ c)", "relative_intensity": 9, "raman_active": true, "kinetic_energy": "Y 49%, O 46%"}, {"frequency_cm-1": 211, "symmetry": "A (∥ c)", "relative_intensity": 29, "raman_active": true, "kinetic_energy": "Y 66%, O 32%"}, {"frequency_cm-1": 223, "symmetry": "E (⊥ c)", "relative_intensity": 14, "raman_active": true, "kinetic_energy": "O 53%, Y 34%"}, {"frequency_cm-1": 272, "symmetry": "A (∥ c)", "relative_intensity": 4, "raman_active": true, "kinetic_energy": "O 61%, Bi 20%, Y 19%"}, {"frequency_cm-1": 307, "symmetry": "E (⊥ c)", "relative_intensity": 100, "raman_active": true, "kinetic_energy": "O 88%"}, {"frequency_cm-1": 314, "symmetry": "A (∥ c)", "relative_intensity": 15, "raman_active": true, "kinetic_energy": "O 97%"}, {"frequency_cm-1": 361, "symmetry": "A (∥ c)", "relative_intensity": 59, "raman_active": true, "kinetic_energy": "O 89%", "motion": "stretches Y–O"}, {"frequency_cm-1": 368, "symmetry": "E (⊥ c)", "relative_intensity": 41, "raman_active": true, "kinetic_energy": "O 95%", "motion": "stretches Y–O"}, {"frequency_cm-1": 405, "symmetry": "E (⊥ c)", "relative_intensity": 95, "raman_active": true, "kinetic_energy": "O 94%", "motion": "stretches Bi–O and Y–O"}, {"frequency_cm-1": 446, "symmetry": "A (∥ c)", "relative_intensity": 23, "raman_active": true, "kinetic_energy": "O 96%", "motion": "stretches Bi–O"}, {"frequency_cm-1": 462, "symmetry": "E (⊥ c)", "relative_intensity": 25, "raman_active": true, "kinetic_energy": "O 98%", "motion": "stretches Y–O"}, {"frequency_cm-1": 518, "symmetry": "E (⊥ c)", "relative_intensity": 34, "raman_active": true, "kinetic_energy": "O 96%", "motion": "stretches Bi–O and Y–O"}, {"frequency_cm-1": 547, "symmetry": "A (∥ c)", "relative_intensity": 9, "raman_active": true, "kinetic_energy": "O 100%", "motion": "stretches Bi–O"}, {"frequency_cm-1": 592, "symmetry": "A (∥ c)", "relative_intensity": 0, "raman_active": true, "kinetic_energy": "O 99%", "motion": "stretches Y–O"}]}, "structure": {"cell": {"a": 5.77, "c": 15.397}, "sites": [["Ag", "3a", 0, 0, 0], ["Y", "3a", 0, 0, 0.2387], ["Y", "3a", 0, 0, 0.7481], ["Bi", "3a", 0, 0, 0.5428], ["O", "9b", 0.0186, 0.3372, 0.1476], ["O", "9b", 0.076, 0.7011, 0.3039]], "relaxed_in": "r²SCAN", "starting_structure": "a calculated one from the Alexandria database"}, "ground_state": {"method": "r²SCAN", "program": "dft", "energy_above_hull_meV_per_atom": 82, "magnetic_order": "none"}, "notes_on_the_results": {"notes": ["The second strongest line, at 405 cm⁻¹, is 95% as strong as the strongest, so a small error could make them change places.", "The Born charges, as means over directions and each element's atoms, are 1.26 for Ag, 3.95 for Y, 4.37 for Bi and −2.25 for O. A line's dipole needn't follow from the mean Born charges, since their principal values run from 2.72 to 4.81 for Y and from −3.08 to −1.45 for O."]}, "run_times": {"this_property": ["r²SCAN DFPT Γ-point phonons, permittivity and Born charges with their ground state (10 atoms, 196 k-points, further k-points of its own for the field's response): 59 s on 16 vCPUs (Intel Xeon)."]}}